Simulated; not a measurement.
{"formula": "Pd9AuBi2", "space_group": "P4/mmm", "property": "Mössbauer parameters", "of": {"nucleus": "197Au"}, "method": {"name": "r²SCAN", "program": "dft", "known_error": "Those of linear gold(I) were 11 to 38% too small, and those of square-planar gold(III) up to 1.9 mm/s off, most of all where the measured one is near zero."}, "notes": ["Spin–orbit coupling is left out, which can move the gradients at and beside Au and Bi. In our tests it moved some heavy elements' by next to nothing, and Bi's in Bi₂Se₃ by over half."], "caution": "Some of these results are doubtful; see the notes after them.", "structure": {"cell": {"a": 4.051, "c": 12.172}, "sites": [["Pd", "1a", 0, 0, 0], ["Pd", "2e", 0, 0.5, 0.5], ["Pd", "2g", 0, 0, 0.3358], ["Pd", "4i", 0, 0.5, 0.1614], ["Au", "1c", 0.5, 0.5, 0], ["Bi", "2h", 0.5, 0.5, 0.3223]], "relaxed_in": "r²SCAN", "starting_structure": "a calculated one from the Alexandria database"}, "values": {"sites": {"Au": {"isomer_shift_mm_per_s": null, "quadrupole_splitting_mm_per_s": 0.01}}}, "ground_state": {"method": "r²SCAN", "program": "dft", "energy_above_hull_meV_per_atom": 5, "magnetic_order": "none"}, "notes_on_the_results": {"notes": ["The parameters are for atoms at rest. Velocities are for the γ ray of 77.3 keV. The splitting has the sign of eQVzz, for the ground level's tabulated quadrupole moment Q of +547 mb (Stone, IAEA, INDC(NDS)-0833, 2021).", "At Au the isomer shift comes out as +1.31 mm/s.", "At Au, a coarser mesh of k-points changes the quadrupole splitting by 0.01 mm/s.", "So its gradient, in 10²¹ V/m², isn't given as a value: Vzz = +0.076 along c and η = 0.", "By Löwdin's projections in the DFT code, Au's d orbitals hold 9.72 electrons, and dxy + dx²−y² − (dxz + dyz)/2 − dz² is −0.02, with z along the axis of Vzz. These counts move charge from anions to cations, so they compare only between sites with like neighbours, and to about 0.03 electron. A positive imbalance makes Vzz more positive, but uneven p orbitals, which aren't counted, often outweigh it.", "The isomer shift is against a source in Pt, from the density at the nucleus by a straight line that is fitted to the measured shifts of 12 sites. It misses those by nearly a fifth of their range, so the shift isn't given as a value."]}, "run_times": {"this_property": ["r²SCAN single point with electric field gradients (12 atoms, 968 k-points): 1.7 min on 4 vCPUs (Intel Xeon).", "r²SCAN single point with electric field gradients on a coarser k-mesh as a check (12 atoms, 432 k-points): 45 s on 4 vCPUs (Intel Xeon).", "r²SCAN single point (12 atoms, 432 k-points): 48 s on 4 vCPUs (Intel Xeon).", "Together these used 13 vCPU-minutes."]}}